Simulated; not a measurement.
{"formula": "In2O3", "crystal": "In2O3", "space_group": "Ia-3", "property": "how much a point defect lowers the lattice thermal conductivity", "of": {"defect": "Na between the atoms", "charge": 1, "unpaired_electrons": 0, "masses_amu": {"Na": 23.0}, "1e20_per_cm3_as_percent_of_the_atoms": 0.13}, "series": ["Defects between the atoms in In2O3, at a charge of +1, as scatterers of heat", "Na between the atoms in In2O3, at each charge, as a scatterer of heat", "Na between the atoms in different crystals, at a charge of +1, as a scatterer of heat"], "method": {"programs": "VASP 6.6.1 for the forces, phono3py 4.13 for three-phonon scattering and the Boltzmann equation, FourPhonon 1.3 for four-phonon scattering, and our own scripts for the sum over the three lowest branches, isotope scattering (by Tamura's formula), relaxations, force constants and T-matrix", "steps": ["The defect's spin and starting structure were taken from a separate search of ours in VASP, among several structures. By that search's energies in r²SCAN, set against HSE06's band edges, this is its stable charge for Fermi levels from 0 to 2.58 eV above the valence-band top, in a gap of 2.61 eV.", "It was relaxed in r²SCAN in supercells of 80 and 160 sites, and from r²SCAN's structure in HSE06 and in PBEsol in 80, each at that method's own lattice constants, in a uniform background charge. Its distances and stretching constants are given for the large supercell in r²SCAN, and for the small one in the other two.", "In each of those, force constants were calculated for the guest and its first neighbours, and for any far-moved or spin-bearing atoms and their neighbours, by moves of ±0.02 Å, with symmetry used for equivalent atoms. HSE06 and PBEsol take the change from the small supercell to the large one from r²SCAN. Further out, to about 9 Å, the change in the force constants comes from the defect's strain and the pure crystal's third-order constants.", "Each phonon's rate of scattering is the T-matrix's, which holds to all orders for one defect in an endless crystal (after Mingo and others, 2010). It's averaged over the defect's orientations, multiplied by the concentration, and added to the phonon's other rates. A rate that is given for a frequency is a weighted mean over the phonons within about 12% of it, each scaled to it as the fourth power (or within about 20% and as the square, for the pure crystal's). So near a sharp resonance it can be far from the rate at that very frequency. Mass and bonds interfere, so their separate parts don't add up to the whole. A resonance here is a frequency at which one scattering channel's phase shift rises through an odd multiple of π/2, where that channel scatters as strongly as it can. It may be sharp or very broad, and is counted only if the shift goes on by at least 0.1π before it falls back. The shifts are found with the crystal's spectrum smoothed over about 0.2% of its highest frequency, so a resonance that needs a sharper feature of that spectrum, such as a flat band's edge, isn't counted. In 200 tests on coarser grids of frequencies and wavevectors, 96% gave the same result within 3%. In the others the lowest resonance moved by up to 60%, or was found on only one grid.", "The pure crystal was relaxed in each method, at 0 K and with no thermal expansion. HSE06's was relaxed in r²SCAN with the hybrid's change in the forces and stress added, as found in a supercell of 80 atoms.", "Its harmonic force constants come from moving each atom by ±0.02 Å, in r²SCAN in a supercell of 160 atoms. HSE06's and PBEsol's are those, plus the method's own difference from r²SCAN in 80 atoms. Each supercell has one k-point, away from Γ, and a cutoff of 420 eV. The dipoles' long-range part has VASP's Born charges in PBEsol, and the electronic permittivity in r²SCAN from our DFT code. It's multiplied by 1.06 in HSE06 and 0.88 in PBEsol, as fitted to their distant force constants.", "Its third- and fourth-order constants were fitted to the forces in small, randomly shaken supercells, in r²SCAN and in PBEsol. HSE06 has no fit of its own. It takes r²SCAN's, with the third order multiplied by 1.03, the ratio of the two methods' cubic forces in one shaken supercell.", "The conductivity is the lattice's alone, with three-phonon, four-phonon and natural isotope scattering, and is a mean over directions unless one is named. Relaxation times were summed over a mesh of 343 wavevectors, except in the three lowest branches, which our own script summed over 6,000 distinct ones that crowd towards Γ. There the three- and four-phonon rates are interpolated, with the three-phonon ones near Γ calculated on meshes two and four times as fine. For longer waves than were calculated, both are taken to fall as the square of the frequency. What the full solution of the Boltzmann equation adds to the relaxation times' result was taken from a mesh of 125 wavevectors, and the tunnelling between branches was added."], "known_error": "This method missed our pass mark against measurements at 300 K. For 11 impurities that give few free carriers, r²SCAN's added thermal resistivity is typically off by a factor of 1.6, either way, where the mark was 1.5. The worst three are off by 2.5 to 3, and the conductivity itself typically by 22%. Of 21 pairs of their samples that differ clearly, 15 are in the right order. A twelfth impurity gave no result. No oxide or interstitial is in that check. It's much worse for dopants that give free carriers. For five in Si, 3C-SiC and GaN, the measured added resistivity is typically four times r²SCAN's, and can be far more, probably because the carriers' own scattering is left out. So these values aren't those of a crystal with that many free carriers. The change in the force constants is cut off beyond the nearest atoms, in every method alike. Against r²SCAN's own forces for a frozen sound wave, on ten dopants, that put the bonds' part of the scattering off by about 10% in the middle of the acoustic band, and by a typical factor of 1.5 (2.7 at worst) at the lowest frequencies tested, either way. Against published calculations of 12 defects, r²SCAN's added resistivity is within 40% for nine. For three shallow dopants it's about two to four times smaller than theirs, which we haven't explained."}, "results": {"r²SCAN": {"mean_conductivity_at_300_K_without_free_carriers_W_per_m_K": {"pure": 12.9, "1e17 per cm³": 12.9, "1e18 per cm³": 12.9, "1e19 per cm³": 12.7, "1e20 per cm³": 11.8, "1e21 per cm³": 8.38}, "defects_per_cm3_that_lower_it_by": {"a tenth": 1.3e+20, "half": "over 1e21"}, "with_1e20_defects_per_cm3": {"fall_at_300_K_percent": 8.4, "added_thermal_resistivity_at_300_K_m_K_per_kW": 7.1, "conductivity_at_300_K_with_part_of_the_scattering_W_per_m_K": {"the change of the bonds alone, as if the guest had no mass": 11.8}, "other_conductivities_W_per_m_K": {"at 200 K": {"pure": 22.4, "with_defects": 19.3}, "at 400 K": {"pure": 9.29, "with_defects": 8.74}, "at 600 K": {"pure": 6.12, "with_defects": 5.9}, "with boundaries that limit free paths to 20 nm, at 300 K": {"pure": 3.85, "with_defects": 3.54}, "with boundaries that limit free paths to 100 nm, at 300 K": {"pure": 6.41, "with_defects": 5.78}, "with boundaries that limit free paths to 1000 nm, at 300 K": {"pure": 10.1, "with_defects": 9.17}}, "below_which_half_of_the_heat_is_carried_by_relaxation_times_at_300_K": {"frequency_THz": {"pure": 1.6}, "free_path_nm": {"pure": 140}}, "mean_scattering_rates_of_phonons_at_300_K_per_ns": {"0.5 THz": {"by_the_defects": 0.014, "by_their_bonds_alone": 0.014, "in_the_pure_crystal": 4.0}, "1 THz": {"by_the_defects": 0.25, "by_their_bonds_alone": 0.25, "in_the_pure_crystal": 14}, "1.5 THz": {"by_the_defects": 1.5, "by_their_bonds_alone": 1.5, "in_the_pure_crystal": 30}, "2 THz": {"by_the_defects": 5.9, "by_their_bonds_alone": 6.0, "in_the_pure_crystal": 52}, "3 THz": {"by_the_defects": 50, "by_their_bonds_alone": 46, "in_the_pure_crystal": 110}, "4 THz": {"by_the_defects": 66, "by_their_bonds_alone": 66, "in_the_pure_crystal": 190}}}, "lowest_resonance": "none up to 4.8 THz, below which over 90% of the pure crystal's heat is carried", "the_guest's_neighbours": [{"to": "3 O", "distance_Å": 2.26, "stretching_constant_eV_per_Å2": 2.2}, {"to": "3 O", "distance_Å": 2.31, "stretching_constant_eV_per_Å2": 1.4}, {"to": "4 In", "distance_Å": 2.58, "stretching_constant_eV_per_Å2": 4.6}], "principal_stiffnesses_against_moving_that_atom_alone_eV_per_Å2": {"Na": [8.6, 9.2, 9.2]}}, "HSE06": {"mean_conductivity_at_300_K_without_free_carriers_W_per_m_K": {"pure": 12.3, "1e17 per cm³": 12.3, "1e18 per cm³": 12.3, "1e19 per cm³": 12.2, "1e20 per cm³": 11.2, "1e21 per cm³": 7.91}, "defects_per_cm3_that_lower_it_by": {"a tenth": 1.2e+20, "half": "over 1e21"}, "with_1e20_defects_per_cm3": {"fall_at_300_K_percent": 8.7, "added_thermal_resistivity_at_300_K_m_K_per_kW": 7.7, "conductivity_at_300_K_with_part_of_the_scattering_W_per_m_K": {"the change of the bonds alone, as if the guest had no mass": 11.2}, "other_conductivities_W_per_m_K": {"at 200 K": {"pure": 21.1, "with_defects": 18.2}, "at 400 K": {"pure": 8.93, "with_defects": 8.37}, "at 600 K": {"pure": 5.99, "with_defects": 5.76}, "with boundaries that limit free paths to 20 nm, at 300 K": {"pure": 3.85, "with_defects": 3.52}, "with boundaries that limit free paths to 100 nm, at 300 K": {"pure": 6.29, "with_defects": 5.64}, "with boundaries that limit free paths to 1000 nm, at 300 K": {"pure": 9.77, "with_defects": 8.8}}, "below_which_half_of_the_heat_is_carried_by_relaxation_times_at_300_K": {"frequency_THz": {"pure": 1.6}, "free_path_nm": {"pure": 130}}, "mean_scattering_rates_of_phonons_at_300_K_per_ns": {"0.5 THz": {"by_the_defects": 0.014, "by_their_bonds_alone": 0.013, "in_the_pure_crystal": 4.2}, "1 THz": {"by_the_defects": 0.26, "by_their_bonds_alone": 0.26, "in_the_pure_crystal": 14}, "1.5 THz": {"by_the_defects": 1.7, "by_their_bonds_alone": 1.7, "in_the_pure_crystal": 32}, "2 THz": {"by_the_defects": 6.7, "by_their_bonds_alone": 6.8, "in_the_pure_crystal": 55}, "3 THz": {"by_the_defects": 62, "by_their_bonds_alone": 56, "in_the_pure_crystal": 120}, "4 THz": {"by_the_defects": 71, "by_their_bonds_alone": 71, "in_the_pure_crystal": 210}}}, "lowest_resonance": "none up to 4.8 THz, below which over 90% of the pure crystal's heat is carried", "the_guest's_neighbours": [{"to": "3 O", "distance_Å": 2.26, "stretching_constant_eV_per_Å2": 1.9}, {"to": "3 O", "distance_Å": 2.31, "stretching_constant_eV_per_Å2": 1.3}, {"to": "4 In", "distance_Å": 2.58, "stretching_constant_eV_per_Å2": 4.6}], "principal_stiffnesses_against_moving_that_atom_alone_eV_per_Å2": {"Na": [8.4, 8.9, 8.9]}}, "PBEsol": {"mean_conductivity_at_300_K_without_free_carriers_W_per_m_K": {"pure": 12.2, "1e17 per cm³": 12.2, "1e18 per cm³": 12.2, "1e19 per cm³": 12.1, "1e20 per cm³": 11.1, "1e21 per cm³": 7.86}, "defects_per_cm3_that_lower_it_by": {"a tenth": 1.2e+20, "half": "over 1e21"}, "with_1e20_defects_per_cm3": {"fall_at_300_K_percent": 8.9, "added_thermal_resistivity_at_300_K_m_K_per_kW": 8.0, "conductivity_at_300_K_with_part_of_the_scattering_W_per_m_K": {"the change of the bonds alone, as if the guest had no mass": 11.1}, "other_conductivities_W_per_m_K": {"at 200 K": {"pure": 21.1, "with_defects": 18.1}, "at 400 K": {"pure": 8.81, "with_defects": 8.25}, "at 600 K": {"pure": 5.85, "with_defects": 5.62}, "with boundaries that limit free paths to 20 nm, at 300 K": {"pure": 3.67, "with_defects": 3.35}, "with boundaries that limit free paths to 100 nm, at 300 K": {"pure": 6.1, "with_defects": 5.45}, "with boundaries that limit free paths to 1000 nm, at 300 K": {"pure": 9.62, "with_defects": 8.64}}, "below_which_half_of_the_heat_is_carried_by_relaxation_times_at_300_K": {"frequency_THz": {"pure": 1.5}, "free_path_nm": {"pure": 130}}, "mean_scattering_rates_of_phonons_at_300_K_per_ns": {"0.5 THz": {"by_the_defects": 0.014, "by_their_bonds_alone": 0.014, "in_the_pure_crystal": 4.2}, "1 THz": {"by_the_defects": 0.28, "by_their_bonds_alone": 0.28, "in_the_pure_crystal": 14}, "1.5 THz": {"by_the_defects": 1.8, "by_their_bonds_alone": 1.8, "in_the_pure_crystal": 31}, "2 THz": {"by_the_defects": 7.5, "by_their_bonds_alone": 7.5, "in_the_pure_crystal": 56}, "3 THz": {"by_the_defects": 63, "by_their_bonds_alone": 58, "in_the_pure_crystal": 120}, "4 THz": {"by_the_defects": 70, "by_their_bonds_alone": 69, "in_the_pure_crystal": 190}}}, "lowest_resonance": "none up to 4.6 THz, below which over 90% of the pure crystal's heat is carried", "the_guest's_neighbours": [{"to": "3 O", "distance_Å": 2.27, "stretching_constant_eV_per_Å2": 1.9}, {"to": "3 O", "distance_Å": 2.32, "stretching_constant_eV_per_Å2": 1.3}, {"to": "4 In", "distance_Å": 2.59, "stretching_constant_eV_per_Å2": 4.4}], "principal_stiffnesses_against_moving_that_atom_alone_eV_per_Å2": {"Na": [8.0, 8.5, 8.5]}}}, "agreement": "At 300 K, 1e20 of these defects per cm³ lower the mean conductivity by 8.4% in r²SCAN, 8.7% in HSE06 and 8.9% in PBEsol. So the methods agree closely on the added resistivity, whose largest value is 1.12 times the smallest. None of them has a resonance in the range that was searched.", "structure": {"host": {"cell_in_Å": {"r²SCAN": {"a": 10.176}, "HSE06": {"a": 10.151}, "PBEsol": {"a": 10.17}}, "sites_in_r²SCAN": [["In", "8a", 0.0, 0.0, 0.0], ["In", "24d", 0.2838, 0.0, 0.25], ["O", "48e", 0.0954, 0.1402, 0.6321]], "starting_structure": "a measured one from the Crystallography Open Database"}, "the_guest's_place_in_r²SCAN_as_fractions_of_the_cell": [0.13, 0.13, 0.13], "nearby_atoms_in_r²SCAN_in_Å_from_the_guest_with_x_along_a_and_y_in_the_plane_of_a_and_b": [["Na", 0.0, 0.0, 0.0], ["O", -2.26, 0.08, 0.02], ["O", 0.02, -2.26, 0.08], ["O", 0.08, 0.02, -2.26], ["O", -0.34, 2.29, 0.04], ["O", 0.03, -0.34, 2.29], ["O", 2.28, 0.04, -0.34], ["In", 1.66, -1.45, 1.34], ["In", 1.34, 1.67, -1.45], ["In", -1.45, 1.34, 1.66], ["In", -1.49, -1.49, -1.49]]}, "notes": {"on all the methods": ["These values are for this defect alone, spread at random, with no clusters or precipitates. The higher concentrations may be far more than the crystal can dissolve.", "A charged defect comes with free carriers or with other defects that balance its charge, and their own scattering is left out, as is any heat that carriers conduct. For a shallow dopant, the free carriers can scatter more than the dopant does.", "The charge's pull on the ions is included only within the supercell. In 16 tests in r²SCAN, carrying it on to 11 Å by Coulomb's law typically raised the added resistivity by about 10% (from −4 to +21%), so it's probably a little low here, unless other charges screen that pull. The rates at the lowest frequencies typically rose by half, and at most nearly threefold, while some others fell. In 56 more tests it moved the lowest resonance by over 10% in about a tenth, and at most by a factor of two.", "Spin–orbit coupling is left out.", "In r²SCAN, the added resistivity at 1e20 per cm³ changes by 3% without the finest mesh of wavevectors, by relaxation times.", "The pure crystal's own force constants and scattering rates were calculated once beforehand, in 3,267 core-hours, which the runs below leave out.", "VASP prints its BRMIX warning once in a charged cell's first, rough run, since that starts from neutral atoms' density. That one is harmless."]}, "run_times": ["r²SCAN relaxation in VASP, 2 runs (81 atoms): 193 to 1,553 s each on 16 vCPUs (Intel Xeon).", "r²SCAN force constants in VASP, 2 runs (81 atoms): 2,335 to 2,663 s each on 16 vCPUs (Intel Xeon).", "the change in the force constants, and the supercell's stability, 4 runs: 2 to 3 s each on 4 vCPUs (AMD EPYC, Intel Xeon).", "r²SCAN relaxation in VASP, 2 runs (161 atoms): 1,554 to 13,319 s each on 32 vCPUs (AMD EPYC).", "r²SCAN force constants in VASP, 5 runs (161 atoms): 2,883 to 7,745 s each on 32 vCPUs (AMD EPYC, Intel Xeon).", "the T-matrix, and the Boltzmann equation in phono3py, 3 runs: 246 to 425 s each on 16 vCPUs (AMD EPYC, Intel Xeon).", "the scattering's phase shifts, for any resonances, 3 runs: 78 to 107 s each on 16 vCPUs (AMD EPYC).", "HSE06 relaxation in VASP (81 atoms): 574 s on 32 vCPUs (Intel Xeon).", "HSE06 force constants in VASP, 5 runs (81 atoms): 1,393 to 2,317 s each on 32 vCPUs (AMD EPYC, Intel Xeon).", "PBEsol relaxation in VASP (81 atoms): 149 s on 16 vCPUs (AMD EPYC).", "PBEsol force constants in VASP (81 atoms): 1,456 s on 16 vCPUs (AMD EPYC)."]}